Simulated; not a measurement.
{"formula": "MgInMoF6", "space_group": "P-31c", "property": "band gap and magnetic moments under pressure", "method": {"name": "r²SCAN+U (U = 2.7 eV on Mo), from cells of slightly less and more volume with the shape and atoms relaxed, at 0 K", "program": "dft", "known_error": "In our tests of r²SCAN on nine mostly stiff crystals without moments, the gap's dE/d ln V was on average 1.0 eV from the measured one and its dE/dP 7 meV per GPa, though a soft crystal's error per GPa can be many times that, and those tests say nothing of a magnet's slopes."}, "notes": ["The remaining notes are on the crystal's structure and ground state.", "The gap in r²SCAN+U may be too narrow, but a U on Mo or W can also open a gap in a crystal that is really a metal.", "r²SCAN+U can choose the wrong magnetic order, or give one to a crystal that really has none."], "caution": "Some of these results are doubtful; see the notes after them.", "structure": {"cell": {"a": 5.454, "c": 11.801}, "sites": [["Mg", "2c", "1/3", "2/3", 0.25], ["In", "2b", 0, 0, 0], ["Mo", "2d", "2/3", "1/3", 0.25], ["F", "12i", 0.0101, 0.3722, 0.1595]], "relaxed_in": "r²SCAN+U (U = 2.7 eV on Mo)", "starting_structure": "a calculated one from the Alexandria database"}, "values": {"gap_slope_with_pressure_meV_per_GPa": null, "gap_slope_with_log_volume_eV": null, "least_direct_gap_slope_with_log_volume_eV": null, "log_moment_slope_with_log_volume": 0.01, "hydrostatic_bulk_modulus_GPa": 34.9}, "ground_state": {"method": "r²SCAN+U", "program": "dft", "energy_above_hull_meV_per_atom": 72, "band_gap_eV": 3.76, "magnetic_order": "ferromagnetic", "kind_of_order_is_decided_in_this_method": false}, "notes_on_the_results": {"notes": ["With 2% less and more volume (steps of 0.02 in ln V), and the shape and atoms relaxed, in the same magnetic order, the pressure changes by +0.73 and −0.66 GPa, which is a bulk modulus of 34.9 GPa. Each 1% of volume changes a by 0.14% and c by 0.72%.", "The r²SCAN+U gap changes by −18 meV when squeezed and by −1 meV when stretched. Those make no single slope. The squeezed side alone gives a dE/d ln V of 0.90 eV and the stretched side −0.07, and neither counts as a result.", "The least direct gap changes by −26 meV when squeezed and by +3 meV when stretched. Those make no single slope. The squeezed side alone gives a dE/d ln V of 1.32 eV and the stretched side 0.15, and neither counts as a result.", "The integral of the spin density's size, which is 0.34 μB per atom, changes by −0.01% when squeezed and by +0.01% when stretched, so d ln m/d ln V is 0.01. The net moment doesn't change.", "The remaining notes are on the crystal's structure and ground state.", "The lowest calculated mixture of competing phases rests on the fitted energy of Mo, with which that metal's compounds are usually off by 0.1 eV for each of its atoms, and seldom by over 0.3. Alloys and other metal-rich compounds of Mo are left out in r²SCAN+U, and one of them might lower the mixture.", "The magnetic order is undecided, since the lowest states are too close to rank with confidence.", "The gap depends on the order: in r²SCAN+U and on the same k-points, another state, with opposed spins and no net moment, has a gap that is 0.20 eV wider."]}, "run_times": {"this_property": ["r²SCAN+U relaxation in a fixed cell, 5 runs (18 atoms, 150 k-points, spin-polarised): from 11 s (1 step) to 23 s (4 steps) on 16 vCPUs (AMD EPYC), summing to 85 s.", "r²SCAN+U single point with band energies, 3 runs (18 atoms, 150 k-points, bands at 34 k-points, spin-polarised): 14 to 15 s each on 16 vCPUs (AMD EPYC), summing to 43 s.", "Together these used 34 vCPU-minutes."]}}